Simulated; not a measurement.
{"property": "adsorption energy beyond DFT", "adsorbate": "AlMe3", "adsorbate_name": "trimethylaluminium", "adsorbate_formula": "C3H9Al", "surface": "bare rutile TiO₂(110)", "series": ["Adsorption of the methylaluminium chlorides on bare rutile TiO₂(110), changing the number of Cl", "Adsorption of compounds of Al on bare rutile TiO₂(110), changing the ligands", "Adsorption of the compounds MMe3 on bare rutile TiO₂(110), changing the central atom M", "Adsorption of AlMe3 on the bare (110) faces of rutile oxides, changing the metal", "Adsorption of AlMe3 on bare TiO₂ and SrTiO₃, changing the form and face", "Adsorption of AlMe3 on rutile TiO₂(110), changing how the surface is ended"], "definition": "The energy of the slab with one adsorbate, less those of the relaxed clean slab and the free adsorbate, so that a negative one means binding. It has no zero-point, thermal or spin–orbit term.", "slab": "The slab was cut from the bulk crystal, with 3 trilayers, of which the lowest is held. Its back has split water, which stands in for the crystal below. Its cell has 78 O, 12 H and 36 Ti, and one adsorbate on one side, which is 0.87 per nm².", "structures": "A value beyond DFT is from single points on r²SCAN+rVV10's lattice and structures, and not at its own minimum. The structure with the adsorbate is the lowest found in which it stays whole, from poses that learned potentials proposed. 1 of its C is bonded to 1 Ti of the surface; its Al is bonded to 1 O of the surface.", "methods": {"RPA": "Exact exchange and the RPA's correlation on PBEsol's orbitals, with PAW, cutoffs of 570 eV for the orbitals and 200 eV for the response, and the DFT code's own corrections for that cutoff and for the mesh. It takes the whole slab, without spin, in a cell 24 Å high, with the k-point (0.5, 0.5), and the free adsorbate in a box. rSE adds renormalised single excitations.", "the functionals": "Plane-wave PAW DFT, with a dipole correction and Gaussian smearing of 0.01 eV, extrapolated to none. r²SCAN+rVV10 relaxed the slabs at a cutoff of 570 eV with a shifted 2×2 mesh. rev-vdW-DF2, RPBE-D3, HSE06-D3 and ωB97M-V are self-consistent single points on those structures, at 510 eV (570 for ωB97M-V). D3 is the dftd3 library's, with zero damping for RPBE and Becke–Johnson damping for HSE06. The free adsorbate is in a box, at Γ, relaxed from a conformer that the learned potential OrbMol chose. The DFT code's cutoffs are the middle of a smooth edge, and its single points have its search for lower electronic states. The slab's runs have no spin, and that with the adsorbate was tested for a magnetic state."}, "known_errors": {"beyond DFT": "This sort of face and adsorbate is unchecked against measurements. Against 13 measured energies of small molecules on bare TiO₂, RPA+rSE erred by 0.23 eV (29%) on average, nearly all by binding too strongly, which missed our marks; RPA erred by 0.06 eV (8%) on average, which met our marks; r²SCAN+rVV10 erred by 0.14 eV (18%) in the same cases. rSE can overshoot in bonds to a metal with an empty d shell. In 76 adsorptions on covalent faces, mostly weak ones (with a median of 0.4 eV), correcting a cluster to CCSD(T) moved RPA+rSE by 0.03 eV (6%) on average, and the RPA alone lay 0.09 eV (17%) from the result. In tests of convergence alone, a finer mesh or a higher response cutoff moved the RPA by 0.01 eV (1%) on average.", "the functionals": "Against 25 measured energies of small molecules on bare MgO, TiO₂ and ZnO, r²SCAN+rVV10 passed our check. It missed them by 0.12 eV on average (20% of their mean), always binding too strongly, and changes between like cases by 0.08 eV (23%). The other methods' errors in the energies were 9% in rev-vdW-DF2, 17% in RPBE-D3, 24% in HSE06-D3 and 19% in ωB97M-V. None of those adsorbates had Al, so this case counts as unchecked. In 76 adsorptions of molecules on silicon and, less often, its oxide and nitride, mostly weak ones, the mean differences from our values corrected to CCSD(T) were 8% (0.05 eV) for r²SCAN+rVV10, 10% for rev-vdW-DF2, 12% for ωB97M-V, 15% for RPBE-D3 and 17% for HSE06-D3. In 70 random cases, two searches that were at least as thorough as this one differed by over 0.05 eV in five (by up to 1.2 eV, or about 50%), and in a sixth only one of them found a minimum with the molecule whole. So a lower structure is missed in a few per cent or more. In 25 cases, 1.3 to 2 times the area moved the energy by 0.02 eV on average (1%), and 0.19 at most. In 27 cases on nine crystalline faces, a slab half as thick again moved it by 0.01 eV on average (1%) and 0.08 at most, but on rutile TiO₂(110) the thickness moved it by up to 0.3 eV (12%)."}, "notes": ["Binding on this face swings with the number of layers. On the bare slab, split water is bound about 0.1 eV (8%) more strongly than the mean for six and seven layers, and NH₃ within 2% of it. The slab's highest filled level lies in its lower half, about 0.3 eV inside the upper half's gap.", "The energies count from a single molecule, but its vapour can be largely dimers or larger clusters, from which it would bind less strongly.", "In r²SCAN+rVV10 the search also met a lower product of a reaction, so the whole adsorbate is at best metastable."], "doubts": ["Some of these results are doubtful; see the notes after them."], "adsorption_energy_eV": {"RPA+rSE": -1.57, "RPA": -1.33, "r²SCAN+rVV10": -1.56, "rev-vdW-DF2": -1.26, "RPBE-D3": -1.27, "HSE06-D3": -1.73, "ωB97M-V": -1.67}, "agreement": "All the methods agree on the sign.", "parts_of_RPA+rSE_eV": {"without_correlation": -0.26, "RPA_correlation": -1.07, "single_excitations": -0.24}, "structure": {"about": "In Å, from the slab's nearest atom, with z along the outward normal.", "cell_ang": [[10.972, 0.0, 0.0], [3.312, 10.46, 0.0], [0.0, 0.0, 31.0]], "adsorbate": ["Al -0.51 0.73 1.58", "C -1.95 2.53 1.10", "H -2.44 3.50 0.91", "H -1.18 2.83 1.84", "H -2.72 1.93 1.59", "C -1.80 -0.36 2.56", "H -2.74 -0.52 2.05", "H -2.02 0.12 3.52", "H -1.39 -1.35 2.78", "C 0.93 1.62 2.54", "H 1.79 0.96 2.67", "H 1.32 2.52 2.05", "H 0.59 1.91 3.53"], "nearest_atoms_of_the_slab": ["O 0.00 0.00 0.00", "Ti -1.80 2.46 -1.06", "O -3.74 5.11 -0.04", "O -1.35 4.38 -1.18", "O -2.29 -1.86 -0.07", "O 2.47 1.62 -0.07", "O -3.77 2.61 -1.17", "O -2.33 0.61 -1.20", "O 0.12 2.41 -1.17", "Ti -2.56 5.99 -1.13", "Ti -4.93 4.25 -1.12", "Ti 1.35 0.78 -1.19", "Ti -1.15 -1.05 -1.19", "Ti -4.22 0.78 -1.50", "O -1.37 6.86 -0.04", "O 2.46 4.14 -1.16", "O -4.69 -1.09 -1.16", "O -6.12 3.38 -0.04", "Ti 0.53 4.27 -1.50"]}, "notes_on_the_results": {"doubts": ["It counts as whole, but has 1 Al–C bond stretched by over 18%, and so has gone part of the way to a reaction."]}, "run_times": ["the RPA on PBEsol's orbitals, in the DFT code, 2 runs (126 to 139 atoms): 64 s each on one H200.", "the RPA on PBEsol's orbitals, for the free adsorbate, in the DFT code (13 atoms): 27 s on one H100."]}